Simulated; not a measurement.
{"formula": "Na3U2TaN6", "space_group": "C2/m", "property": "effective masses", "method": {"name": "r²SCAN without spin–orbit coupling or phonons, as the bare bands' conductivity masses, averaged over each edge's carriers at 300 K", "program": "The DFT code and BoltzTraP2 26.3.1", "known_error": "We have no test on magnets or on bands as narrow as its holes', whose masses depend strongly on the functional, and whose real carriers often hop as small polarons."}, "notes": ["A carrier's mass is the harmonic mean over directions.", "The distance to the next band is the least at one k-point, among the states within 0.1 eV of the edge.", "The moments are held in their order, which a real crystal may have lost at 300 K. Another order, even of nearly the same energy, can halve or double a heavy mass.", "Values are capped at 50 mₑ. A heavier mass is only rough, and the interpolation's noise can make it far too light.", "In reality an actinide's 5f bands are much changed by spin–orbit coupling and by correlation, which are left out, so the figures for any edge that is made of them are only a rough guide.", "Coordinates of k are in the reciprocal axes of the conventional cell.", "The remaining notes are on the crystal's structure and ground state.", "A partly filled 5f shell has several states in r²SCAN, and a calculation can end in one that is up to 0.1 eV per atom above the lowest, with another gap and another ranking of the magnetic orders. In our tests against measurement, r²SCAN bound U₂N₃ too strongly, by 0.12 to 0.15 eV per atom, though it had UN's formation energy right.", "The ground state's moments on uranium are the spins alone, without the orbital moments that spin–orbit coupling brings. The real moments on uranium, and their order, may be quite different, or they may vanish.", "r²SCAN puts the filled 5f levels of uranium too high and the empty ones too low, so the real gap may be much wider than r²SCAN's.", "r²SCAN can choose the wrong magnetic order, or give one to a crystal that really has none."], "caution": "Some of these results are doubtful; see the notes after them.", "values": {"electron_mass_mₑ": 1.5, "electron_masses_by_direction_mₑ": {"at 7° from a": 1.0, "along b": 1.0, "at 7° from the normal to the ab plane": 13}, "electron_density_of_states_mass_mₑ": 2.2, "effective_density_of_conduction_states_at_300_K_per_cm3": 8.1e+19, "conduction_bottom_at": "Γ", "distance_to_the_next_conduction_band_of_its_spin_eV": 0.39, "hole_mass_mₑ": 22, "hole_masses_by_direction_mₑ": {"along c": 7.8, "normal to the bc plane": "over 50", "along b": "over 50"}, "hole_density_of_states_mass_mₑ": 25, "effective_density_of_valence_states_at_300_K_per_cm3": 3.1e+21, "valence_top_at": "zone-boundary point k = (0, 1, 0)", "distance_to_the_next_valence_band_of_its_spin_eV": 1.1}, "structure": {"cell": {"a": 5.838, "b": 10.119, "c": 5.974, "beta": 108.85}, "sites": [["Na", "2a", 0, 0, 0], ["Na", "4g", 0, 0.3396, 0], ["U", "4h", 0, 0.1668, 0.5], ["Ta", "2d", 0, 0.5, 0.5], ["N", "4i", 0.2436, 0, 0.6877], ["N", "8j", 0.2213, 0.341, 0.6883]], "relaxed_in": "r²SCAN", "starting_structure": "a calculated one from the Alexandria database"}, "ground_state": {"method": "r²SCAN", "program": "dft", "energy_above_hull_meV_per_atom": 10, "magnetic_order": "antiferromagnetic"}, "notes_on_the_results": {"notes": ["The valence band comes within 0.02 eV of its top at Γ too.", "Holes, whose edge lies at the zone-boundary point k = (0, 1, 0): 7.75 mₑ along c, 240 normal to the bc plane and 320 along b, with a harmonic mean of 22.0. Their band comes within 0.02 eV of that edge at Γ, where the gap counts as direct. Their density-of-states mass, with all bands and valleys, is 24.6 mₑ. At the edge's own wavevector, the next band of its spin lies 1.23 eV lower. Among the states within 0.1 eV of the edge, that vertical distance falls to about 1.10 eV.", "The gap of these bands, 0.68 eV, is well under HSE06's, 2.33, so their edges may be other states than the real ones, or have other shapes."]}, "run_times": {"this_property": ["r²SCAN single point with band energies, 5 runs (12 atoms, 240 k-points, spin-polarised): from 24 s (bands at 94 k-points) to 96 s (bands at 259 k-points) on 16 vCPUs, summing to 4.1 min.", "BoltzTraP2, band interpolation and Boltzmann transport (12 atoms, 6 bands, 609 irreducible k-points): 7 s on 4 vCPUs (AMD EPYC).", "Together these used 66 vCPU-minutes."]}}